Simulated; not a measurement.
{"material": "amorphous Nb₀.₇Ga₀.₃O₂.₂ on GaN", "family": "amorphous insulators on GaN and silicon carbide", "design": {"channel": "GaN", "host": "Nb", "guest": "Ga", "share": 0.3, "nitrogen": 0}, "what": "band alignment of amorphous Nb₀.₇Ga₀.₃O₂.₂ on GaN(0001)", "method": "The line-up is the mean of 10 stacks in r²SCAN, and the insulator's edges are the median of 6 vibrating cells in dielectric-dependent PBE0. All were quenched with the learned potential PET-MAD. The channel's edges are HSE06's, with spin–orbit coupling. The code is our DFT code, but for the channel's lattice and spin–orbit shift and the permittivity, which are VASP's. The interfaces are abrupt, with no interlayer. A stack has a gap if r²SCAN gives it over 0.3 eV at its one k-point. The others are averaged in, and the barriers are unsound if they are the majority. The optical permittivity is from r²SCAN in VASP.", "check_against_measurements": {"summary": "Barriers for holes were compared with 18 photoemission values from three groups, mostly of simple oxides on GaN. A change of insulator within one group's values was 0.63 eV off, against 1.03 eV for predicting no change, but among the metal oxides alone it was hardly better than predicting no change. Barriers for electrons failed the same check (1.6 eV off, no better than no change), and oxynitrides, the interface's own dipole and the other properties are unchecked.", "properties": {"barrier for holes": {"bar": "missed, with an error in a change of 0.63 eV, where 0.5 was allowed and predicting no change gives 1.03", "least_change_taken_as_resolved": "0.65 eV"}}, "failed": {"barrier for electrons": "an error in a change of 1.63 eV, against a bar of 0.50 and 1.60 for predicting no change"}}, "known_limit": "Against 12 measured cases on GaN and SiC, ten of this method's conduction edges were within about 0.8 eV, as often high as low. MgO's was about 3 eV too low, and that of an oxide of Al and Ti 1.5 eV too high. So a change in the barrier for electrons between insulators was no better than predicting none.", "caveats": ["By our own rule, a cell is partly crystallised if its cations' strongest Bragg peak is over half a perfect crystal's. Glassy ones have 0.15 to 0.4 of it, and some lie between.", "The hybrid's gaps of these glasses can miss those of real films by about 2 eV either way. Silica's is 9.9 eV against a measured 8.9 (Afanas'ev and Stesmans, 2000), and MgO's barriers on GaN are 2.3 eV for holes and 0.1 for electrons, against a measured 1.2 and 2.8 (Supardan and colleagues, 2019)."], "percent_of_stacks_with_a_gap": 100.0, "channel_gap_ev": 3.154, "values": {"electron_barrier_ev": 1.146, "hole_barrier_ev": 1.368, "insulator_gap_ev": 5.668}, "standard_errors_of_sampling": {"electron_barrier_ev": 0.139, "hole_barrier_ev": 0.146, "insulator_gap_ev": 0.176}, "partly_crystallised_but_counted_with_the_rest": {"stacks": "0 of 10", "cells_of_the_glass": "0 of 6"}, "definitions": "The barrier for holes is the channel's valence edge less the insulator's, and that for electrons is the insulator's conduction edge less the channel's. By our own rule, the glass's valence edge passes over one filled level for every 20 anions, which in oxides usually puts it 0.2 to 0.7 eV under the highest, and with nitrogen can put it further. Its conduction edge passes over up to as many empty levels that are spread over fewer than ten atoms.", "run_times": ["r²SCAN and HSE06 on the channel's crystal in our DFT code (4 atoms): 11 s on 16 vCPUs (Intel Xeon).", "melt, quench and vibrations of the glass with PET-MAD, 6 runs (96 atoms): 2,056 to 3,158 s each on 4 vCPUs (AMD EPYC).", "r²SCAN relaxation of the glass in our DFT code, 6 runs (96 atoms): 209 to 588 s each on 16 vCPUs (AMD EPYC, Intel Xeon).", "levels of the glass in our DFT code, once with HSE06 and twice with dielectric-dependent PBE0, 6 runs (96 atoms): 271 to 577 s each on 16 vCPUs (AMD EPYC, Intel Xeon).", "melt and quench of the insulator on the channel with PET-MAD, 10 runs (286 atoms): 802 to 1,728 s each on 16 vCPUs (AMD EPYC, Intel Xeon).", "r²SCAN relaxation of the stack in our DFT code, 10 runs (376 atoms): 570 to 1,506 s each on 16 vCPUs (Intel Xeon)."]}